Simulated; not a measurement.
{"formula": "Ca5Bi3F", "space_group": "I4/mcm", "property": "point defect", "of": {"defect": "O on F's site"}, "method": {"name": "HSE06 supercell at one k-point, with the atoms held where r²SCAN+rVV10 left them after a search in PBEsol, and corrected for its size", "program": "VASP 6.6.1, with our DFT code for the band gap and the permittivities, and pydefect 0.10.1 for the correction"}, "notes": ["Charges from +1 to −1 were calculated, in a supercell of 72 atoms whose images lie 12.2 Å apart. There, at one mean-value k-point, away from Γ, VASP relaxed eight defect structures with PBEsol, and then, with r²SCAN+rVV10, the best at each charge that the defect held. A relaxation stops, often at its first step in the second functional, once it is predicted to gain under 4 meV more in the first or 8 meV in the second, and that gain is counted. One that runs out of steps may have up to 50 meV left. The size correction (after Kumagai and Oba) uses a static permittivity of 18 to 25 by axis, from our DFT code's perturbation theory with r²SCAN. That functional gives this crystal a direct gap of only 0.48 eV, so the permittivity is a rough one, from a coarse k-mesh that avoids the points of high symmetry.", "Only the nearest neighbours are listed, so longer bonds may be left out.", "A shallow level's depth isn't the hybrid's own, since the model takes its mass and permittivity from the study in r²SCAN.", "The remaining notes are on the crystal's structure and ground state.", "Without spin–orbit coupling, the gap in r²SCAN+rVV10 of a compound of Pb, Bi or Po can be far wider than the real one, as it is in PbTe and Bi₂Te₃.", "With spin–orbit coupling a gap in r²SCAN+rVV10 is usually too narrow, so it needn't be nearer the real one than the gap without."], "caution": "Some of these results are doubtful; see the notes after them.", "values": {"host_band_gap_eV": 0.42, "stable_charges": [0, -1], "transition_levels": [{"charges": "0/-1", "above_valence_band_eV": 0.0, "below_conduction_band_eV": 0.42, "kind": "shallow acceptor"}]}, "structure": {"cell": {"a": 8.601, "c": 13.937}, "sites": [["Ca", "4c", 0, 0, 0], ["Ca", "16l", 0.1466, 0.6466, 0.1421], ["Bi", "4a", 0, 0, 0.25], ["Bi", "8h", 0.3429, 0.8429, 0], ["F", "4b", 0, 0.5, 0.25]], "relaxed_in": "r²SCAN+rVV10", "starting_structure": "a guess, made by putting other elements into another crystal's structure, and relaxing or resizing it with learned potentials"}, "ground_state": {"method": "r²SCAN+rVV10", "program": "our DFT code", "energy_above_hull_meV_per_atom": 0, "magnetic_order": "none"}, "notes_on_the_results": {"notes": ["VASP then ran HSE06 on two of the defect's structures and on the perfect cell, with the atoms held. Those are the states that were stable in r²SCAN or might become so, and the hybrid hasn't tested any other charge. The valence-band top is the perfect cell's highest level, moved by r²SCAN's step from its k-point to the true top, and the gap of 0.4 eV is HSE06's by our DFT code. Spin–orbit coupling is left out, and may narrow that gap by up to about 1 eV.", "As the Fermi level rises through the gap, the defect's charge goes from 0 to −1. (0/−1) is shallow: no deeper state of its hole was found, and a hydrogen-like model with a calculated band mass of 0.29 free-electron masses binds it by under 0.01 eV. No positive state was found to be stable in the gap.", "Counting from the valence-band top, the study from r²SCAN+rVV10's energies, in the same gap, has (0/−1) shallow, under 0.01 eV from the valence-band top by a hydrogen-like model.", "At a charge of −1, it has 4 Ca at 2.21 Å, where F had 4 Ca at 2.33 Å.", "In HSE06 some of the charge is in a band at a charge of 0, so that state is left out.", "These further numbers aren't settled. A state at a charge of 0 isn't counted, since some of the charge is in a band. If it is counted, then by HSE06's own states, at 0 and −1, (0/−1) lies 0.19 eV inside the valence band. The energy of so spread a hole depends on the cell. At its one k-point, the perfect crystal's highest filled level lies 0.35 eV below the valence-band top, and the hole gains up to 0.06 eV by exchange with itself."], "on_the_method": {"known_error": "Only two deep acceptors' levels were checked, which were 0.06 and 0.13 eV deeper than measured."}}, "run_times": {"this_property": ["Our DFT code, r²SCAN single point, 2 runs (18 atoms): 12 s (16 k-points) and 19 s (75 k-points) on 4 vCPUs (AMD EPYC).", "Our DFT code, r²SCAN single point with band energies (18 atoms, 75 k-points, bands at 49 k-points): 19 s on 16 vCPUs (AMD EPYC).", "Our DFT code, r²SCAN single point with band energies (18 atoms, 75 k-points, bands at 3 k-points): 18 s on 4 vCPUs (AMD EPYC).", "Our DFT code, HSE06 single point with band energies (18 atoms, 32 k-points, bands at 1 k-point): 2.6 min on 16 vCPUs (AMD EPYC).", "Our DFT code, r²SCAN single point with band energies (18 atoms, 75 k-points, bands at 4 k-points): 16 s on 4 vCPUs (AMD EPYC).", "Our DFT code, r²SCAN DFPT permittivity and Born charges with their ground state (18 atoms, 16 k-points): 2.9 min on 16 vCPUs (AMD EPYC).", "Our DFT code, r²SCAN DFPT Γ-point phonons with their ground state (18 atoms, 16 k-points): 18 min on 16 vCPUs (AMD EPYC).", "pydefect, finite-size charge corrections, 9 runs: 2 to 3 s each on 4 vCPUs (AMD EPYC), summing to 21 s.", "Its runs, timed or not, include those on the perfect crystal, and the semilocal search for the defect's structures."]}}